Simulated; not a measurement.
{"series": "Responses to fields and strains: GaN with 4 X on cation sites, in a cell of 48 formula units, as a film at +2% strain", "what_changes": "the element X", "about": "These values are gathered from the members' own records, and the series may have further members that aren't given here. A pair of members is compared in the methods that have both. The methods disagree on it if two put it in opposite orders, each by more than any stated margin, and it's otherwise too close to tell if one is within that margin. Signs are counted likewise. A percentage is null where the mean size is within the margin. Agreement between methods doesn't show that they're right.", "quantities": [{"quantity": "the wurtzite phase's static permittivity along c", "methods_and_checks": ["DFT, for one domain at 0 K, from structures that the learned potential PET-MAD proposed. Each functional has its own relaxations. Against measurements, the static permittivity of stress-free cells in r²SCAN+rVV10 had errors of +0 to +1% (2 values) in GaN."], "members": [{"member": "Sc", "r²SCAN+rVV10": 11.59, "r²SCAN": 11.65, "PBEsol": 12.3, "LDA": 11.83}, {"member": "B", "r²SCAN+rVV10": 11.04, "r²SCAN": 11.13, "PBEsol": 11.63, "LDA": 11.12}, {"member": "Y", "r²SCAN+rVV10": 12.04, "r²SCAN": 12.12, "PBEsol": 12.85, "LDA": 12.34}, {"member": "Gd", "r²SCAN+rVV10": 12.07, "r²SCAN": 12.14, "PBEsol": 12.86, "LDA": 12.36}, {"member": "La", "r²SCAN+rVV10": 12.69, "r²SCAN": 12.79, "PBEsol": 13.58, "LDA": 13.03}, {"member": "Lu", "r²SCAN+rVV10": 11.64, "r²SCAN": 11.7, "PBEsol": 12.35, "LDA": 11.86}, {"member": "In", "r²SCAN+rVV10": 11.15, "r²SCAN": 11.23, "PBEsol": 11.91, "LDA": 11.36}], "agreement": {"margin": 0.05, "all methods": {"on_each_member's_sign": {"agree": 7, "disagree": 0}, "on_each_pair's_order": {"agree": 19, "disagree": 0, "too_close_to_tell": 2}}, "r²SCAN against r²SCAN+rVV10": {"on_each_member's_sign": {"agree": 7, "disagree": 0}, "on_each_pair's_order": {"agree": 19, "disagree": 0, "too_close_to_tell": 2}, "mean_difference": 0.0771, "mean_absolute_difference_as_percent_of_the_mean_size": 0.7, "mean_absolute_difference_in_changes_between_members_as_percent_of_their_mean_size": 2.6}, "PBEsol against r²SCAN+rVV10": {"on_each_member's_sign": {"agree": 7, "disagree": 0}, "on_each_pair's_order": {"agree": 19, "disagree": 0, "too_close_to_tell": 2}, "mean_difference": 0.751, "mean_absolute_difference_as_percent_of_the_mean_size": 6.4, "mean_absolute_difference_in_changes_between_members_as_percent_of_their_mean_size": 16.3}, "LDA against r²SCAN+rVV10": {"on_each_member's_sign": {"agree": 7, "disagree": 0}, "on_each_pair's_order": {"agree": 19, "disagree": 0, "too_close_to_tell": 2}, "mean_difference": 0.24, "mean_absolute_difference_as_percent_of_the_mean_size": 2.0, "mean_absolute_difference_in_changes_between_members_as_percent_of_their_mean_size": 14.2}}}, {"quantity": "the wurtzite phase's e33, in C/m²", "methods_and_checks": ["DFT, for one domain at 0 K, from structures that the learned potential PET-MAD proposed. Each functional has its own relaxations. This quantity wasn't checked against measurements in GaN."], "members": [{"member": "Sc", "r²SCAN+rVV10": 1.34, "r²SCAN": 1.27, "PBEsol": 1.3, "LDA": 1.38}, {"member": "B", "r²SCAN+rVV10": 0.93, "r²SCAN": 0.86, "PBEsol": 0.92, "LDA": 0.97}, {"member": "Y", "r²SCAN+rVV10": 1.41, "r²SCAN": 1.35, "PBEsol": 1.41, "LDA": 1.48}, {"member": "Gd", "r²SCAN+rVV10": 1.34, "r²SCAN": 1.27, "PBEsol": 1.34, "LDA": 1.41}, {"member": "La", "r²SCAN+rVV10": 1.16, "r²SCAN": 1.1, "PBEsol": 1.18, "LDA": 1.24}, {"member": "Lu", "r²SCAN+rVV10": 1.39, "r²SCAN": 1.32, "PBEsol": 1.35, "LDA": 1.42}, {"member": "In", "r²SCAN+rVV10": 1.09, "r²SCAN": 1.02, "PBEsol": 1.03, "LDA": 1.09}], "agreement": {"margin": 0.015, "all methods": {"on_each_member's_sign": {"agree": 7, "disagree": 0}, "on_each_pair's_order": {"agree": 19, "disagree": 0, "too_close_to_tell": 2}}, "r²SCAN against r²SCAN+rVV10": {"on_each_member's_sign": {"agree": 7, "disagree": 0}, "on_each_pair's_order": {"agree": 20, "disagree": 0, "too_close_to_tell": 1}, "mean_difference": -0.0671, "mean_absolute_difference_as_percent_of_the_mean_size": 5.4, "mean_absolute_difference_in_changes_between_members_as_percent_of_their_mean_size": 2.3}, "PBEsol against r²SCAN+rVV10": {"on_each_member's_sign": {"agree": 7, "disagree": 0}, "on_each_pair's_order": {"agree": 19, "disagree": 0, "too_close_to_tell": 2}, "mean_difference": -0.0186, "mean_absolute_difference_as_percent_of_the_mean_size": 2.0, "mean_absolute_difference_in_changes_between_members_as_percent_of_their_mean_size": 16.2}, "LDA against r²SCAN+rVV10": {"on_each_member's_sign": {"agree": 7, "disagree": 0}, "on_each_pair's_order": {"agree": 19, "disagree": 0, "too_close_to_tell": 2}, "mean_difference": 0.0471, "mean_absolute_difference_as_percent_of_the_mean_size": 3.8, "mean_absolute_difference_in_changes_between_members_as_percent_of_their_mean_size": 15.8}}}, {"quantity": "the wurtzite phase's d33 with its plane clamped, in pm/V", "methods_and_checks": ["DFT, for one domain at 0 K, from structures that the learned potential PET-MAD proposed. Each functional has its own relaxations. This quantity wasn't checked against measurements in GaN."], "members": [{"member": "Sc", "r²SCAN+rVV10": 4.3, "r²SCAN": 4.08, "PBEsol": 4.4, "LDA": 4.38}, {"member": "B", "r²SCAN+rVV10": 2.43, "r²SCAN": 2.28, "PBEsol": 2.53, "LDA": 2.52}, {"member": "Y", "r²SCAN+rVV10": 4.66, "r²SCAN": 4.49, "PBEsol": 4.97, "LDA": 4.88}, {"member": "Gd", "r²SCAN+rVV10": 4.36, "r²SCAN": 4.19, "PBEsol": 4.66, "LDA": 4.58}, {"member": "La", "r²SCAN+rVV10": 3.75, "r²SCAN": 3.59, "PBEsol": 4.05, "LDA": 3.96}, {"member": "Lu", "r²SCAN+rVV10": 4.55, "r²SCAN": 4.35, "PBEsol": 4.69, "LDA": 4.63}, {"member": "In", "r²SCAN+rVV10": 3.19, "r²SCAN": 3.03, "PBEsol": 3.2, "LDA": 3.16}], "agreement": {"margin": 0.05, "all methods": {"on_each_member's_sign": {"agree": 7, "disagree": 0}, "on_each_pair's_order": {"agree": 20, "disagree": 0, "too_close_to_tell": 1}}, "r²SCAN against r²SCAN+rVV10": {"on_each_member's_sign": {"agree": 7, "disagree": 0}, "on_each_pair's_order": {"agree": 21, "disagree": 0}, "mean_difference": -0.176, "mean_absolute_difference_as_percent_of_the_mean_size": 4.5, "mean_absolute_difference_in_changes_between_members_as_percent_of_their_mean_size": 3.0}, "PBEsol against r²SCAN+rVV10": {"on_each_member's_sign": {"agree": 7, "disagree": 0}, "on_each_pair's_order": {"agree": 20, "disagree": 0, "too_close_to_tell": 1}, "mean_difference": 0.18, "mean_absolute_difference_as_percent_of_the_mean_size": 4.6, "mean_absolute_difference_in_changes_between_members_as_percent_of_their_mean_size": 15.0}, "LDA against r²SCAN+rVV10": {"on_each_member's_sign": {"agree": 7, "disagree": 0}, "on_each_pair's_order": {"agree": 20, "disagree": 0, "too_close_to_tell": 1}, "mean_difference": 0.124, "mean_absolute_difference_as_percent_of_the_mean_size": 3.4, "mean_absolute_difference_in_changes_between_members_as_percent_of_their_mean_size": 11.6}}}, {"quantity": "the wurtzite phase's thickness coupling kt², in %", "methods_and_checks": ["DFT, for one domain at 0 K, from structures that the learned potential PET-MAD proposed. Each functional has its own relaxations. This quantity wasn't checked against measurements in GaN."], "members": [{"member": "Sc", "r²SCAN+rVV10": 5.3, "r²SCAN": 4.8, "PBEsol": 5.0, "LDA": 5.4}, {"member": "B", "r²SCAN+rVV10": 2.3, "r²SCAN": 1.9, "PBEsol": 2.2, "LDA": 2.4}, {"member": "Y", "r²SCAN+rVV10": 5.8, "r²SCAN": 5.3, "PBEsol": 5.8, "LDA": 6.2}, {"member": "Gd", "r²SCAN+rVV10": 5.2, "r²SCAN": 4.7, "PBEsol": 5.2, "LDA": 5.6}, {"member": "La", "r²SCAN+rVV10": 3.7, "r²SCAN": 3.4, "PBEsol": 3.8, "LDA": 4.1}, {"member": "Lu", "r²SCAN+rVV10": 5.8, "r²SCAN": 5.2, "PBEsol": 5.5, "LDA": 5.9}, {"member": "In", "r²SCAN+rVV10": 3.4, "r²SCAN": 3.0, "PBEsol": 3.0, "LDA": 3.3}], "agreement": {"margin": 0.15, "all methods": {"on_each_member's_sign": {"agree": 7, "disagree": 0}, "on_each_pair's_order": {"agree": 19, "disagree": 0, "too_close_to_tell": 2}}, "r²SCAN against r²SCAN+rVV10": {"on_each_member's_sign": {"agree": 7, "disagree": 0}, "on_each_pair's_order": {"agree": 19, "disagree": 0, "too_close_to_tell": 2}, "mean_difference": -0.457, "mean_absolute_difference_as_percent_of_the_mean_size": 10.2, "mean_absolute_difference_in_changes_between_members_as_percent_of_their_mean_size": 7.1}, "PBEsol against r²SCAN+rVV10": {"on_each_member's_sign": {"agree": 7, "disagree": 0}, "on_each_pair's_order": {"agree": 19, "disagree": 0, "too_close_to_tell": 2}, "mean_difference": -0.143, "mean_absolute_difference_as_percent_of_the_mean_size": 3.8, "mean_absolute_difference_in_changes_between_members_as_percent_of_their_mean_size": 14.2}, "LDA against r²SCAN+rVV10": {"on_each_member's_sign": {"agree": 7, "disagree": 0}, "on_each_pair's_order": {"agree": 19, "disagree": 0, "too_close_to_tell": 2}, "mean_difference": 0.2, "mean_absolute_difference_as_percent_of_the_mean_size": 5.1, "mean_absolute_difference_in_changes_between_members_as_percent_of_their_mean_size": 14.2}}}, {"quantity": "the wurtzite phase's C33, in GPa", "methods_and_checks": ["DFT, for one domain at 0 K, from structures that the learned potential PET-MAD proposed. Each functional has its own relaxations. Against measurements, the stiffness of stress-free cells in r²SCAN+rVV10 had errors of −2 to +5% (5 values) in GaN."], "members": [{"member": "Sc", "r²SCAN+rVV10": 312.0, "r²SCAN": 310.0, "PBEsol": 295.0, "LDA": 314.0}, {"member": "B", "r²SCAN+rVV10": 381.0, "r²SCAN": 377.0, "PBEsol": 361.0, "LDA": 387.0}, {"member": "Y", "r²SCAN+rVV10": 303.0, "r²SCAN": 300.0, "PBEsol": 284.0, "LDA": 304.0}, {"member": "Gd", "r²SCAN+rVV10": 307.0, "r²SCAN": 304.0, "PBEsol": 287.0, "LDA": 307.0}, {"member": "La", "r²SCAN+rVV10": 311.0, "r²SCAN": 307.0, "PBEsol": 291.0, "LDA": 312.0}, {"member": "Lu", "r²SCAN+rVV10": 305.0, "r²SCAN": 303.0, "PBEsol": 288.0, "LDA": 307.0}, {"member": "In", "r²SCAN+rVV10": 342.0, "r²SCAN": 338.0, "PBEsol": 324.0, "LDA": 347.0}], "agreement": {"margin": 1.5, "all methods": {"on_each_member's_sign": {"agree": 7, "disagree": 0}, "on_each_pair's_order": {"agree": 19, "disagree": 0, "too_close_to_tell": 2}}, "r²SCAN against r²SCAN+rVV10": {"on_each_member's_sign": {"agree": 7, "disagree": 0}, "on_each_pair's_order": {"agree": 19, "disagree": 0, "too_close_to_tell": 2}, "mean_difference": -3.14, "mean_absolute_difference_as_percent_of_the_mean_size": 1.0, "mean_absolute_difference_in_changes_between_members_as_percent_of_their_mean_size": 3.5}, "PBEsol against r²SCAN+rVV10": {"on_each_member's_sign": {"agree": 7, "disagree": 0}, "on_each_pair's_order": {"agree": 19, "disagree": 0, "too_close_to_tell": 2}, "mean_difference": -18.7, "mean_absolute_difference_as_percent_of_the_mean_size": 5.8, "mean_absolute_difference_in_changes_between_members_as_percent_of_their_mean_size": 5.4}, "LDA against r²SCAN+rVV10": {"on_each_member's_sign": {"agree": 7, "disagree": 0}, "on_each_pair's_order": {"agree": 19, "disagree": 0, "too_close_to_tell": 2}, "mean_difference": 2.43, "mean_absolute_difference_as_percent_of_the_mean_size": 0.8, "mean_absolute_difference_in_changes_between_members_as_percent_of_their_mean_size": 8.6}}}]}